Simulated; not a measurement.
{"formula": "Sr2Ag3Zn5", "space_group": "P-4m2", "property": "optical response and colour of a metal", "method": {"name": "r²SCAN", "program": "dft", "known_error": "In our tests on 21 metals, its reflectance near 633 nm missed the measured one by 4 percentage points in the median, but by 19 to 28 in copper, TiN and AuAl₂, and in an earlier test by 38 in VN."}, "notes": ["The spectrum is that of independent particles, without local fields or spin–orbit coupling. The free electrons' damping isn't calculated, but taken as 0.1 eV. The transitions between bands are smeared by 0.1 eV, and their lifetimes, which would smooth peaks and dips, are left out.", "A reflectance is a flat surface's at normal incidence, and the colour is that of its mirror reflection in daylight. They and ε are means over polarisations. The film is free-standing and has that mean ε, and the sunlight is AM1.5G. The sphere is far smaller than the wavelength, and a value for a range is a mean over photon energy.", "r²SCAN puts the filled d bands of Ag too high, so any transitions from them begin too low, in a true metal by some tenths of an eV.", "The lowest plasmon is taken as the first energy at which ε₁ rises through zero with an ε₂ under 2, or under 5 if that zero is sharp. The strongest peak of energy loss can lie far higher. Over 8 eV ε₁ often grazes zero, so the plasmon can be many eV wide, and another zero could have counted. Its energy hasn't been tested against measurement."], "structure": {"cell": {"a": 4.36, "c": 11.186}, "sites": [["Sr", "2g", 0, 0.5, 0.2573], ["Ag", "1a", 0, 0, 0], ["Ag", "2g", 0, 0.5, 0.8528], ["Zn", "1b", 0.5, 0.5, 0], ["Zn", "1c", 0.5, 0.5, 0.5], ["Zn", "1d", 0, 0, 0.5], ["Zn", "2g", 0, 0.5, 0.6176]], "relaxed_in": "r²SCAN", "starting_structure": "a calculated one from the Alexandria database"}, "values": {"unscreened_plasma_energy_of_free_electrons_eV": 5.13, "least_unscreened_plasma_energy_over_polarisations_eV": 4.22, "polarisation_of_plasmon_and_onset": "across c", "lowest_plasmon_eV": 9.29, "interband_onset_eV": null, "reflectance_percent": {"450 nm": 72, "550 nm": 78, "633 nm": 80, "650 nm": 79}, "permittivity_at_633_nm": {"ε1": -19, "ε2": 13}, "interband_ε2": {"0.5 eV": 80, "0.75 eV": 66, "1 eV": 49, "1.25 eV": 29, "1.5 eV": 20, "2 eV": 11, "3 eV": 3.9, "5 eV": 4.1}, "plasmonic_quality_−ε1/ε2_at_633_nm": 1.5, "colour_CIELAB": {"L*": 91, "a*": -1, "b*": 5, "C*": 5}, "sunlight_absorbed_by_an_opaque_piece_percent": 23, "daylight_through_a_10_nm_film_percent": 34, "width_of_hyperbolic_range_eV": 0.0, "absorption_of_a_small_sphere_in_water_um2_per_um3": {"400 to 700 nm": 24, "700 to 1350 nm": 3.3}, "mean_interband_ε2_from_800_to_2500_nm": 47}, "ground_state": {"method": "r²SCAN", "program": "dft", "energy_above_hull_meV_per_atom": 55, "magnetic_order": "none"}, "notes_on_the_results": {"notes": ["The free electrons' plasma energy is 5.13 eV (5.5 across c and 4.2 along c). The plasmon is given for light polarised across c, where the crystal conducts best. With the transitions between bands, the lowest plasmon lies at 9.29 eV, where that polarisation's ε₁ rises through zero and ε₂, with the free electrons' part, is 1.1.", "For light polarised across c, the ε₂ of the transitions between bands is already over 1 at 0.3 eV, the lowest energy that is looked at, so no onset is given. A clear window, in which it stays under 1 just above the plasmon, is looked for only where the plasmon lies under 5 eV.", "The absorption of a small sphere of it in water has no strong, clear peak between 0.5 and 5 eV, but rises to 101 μm² per μm³ by 5 eV. The sphere's plasmon needs ε₁ near −3.5 and a small ε₂.", "From 4.42 eV to 4.74 eV, ε₁ is negative for one polarisation and positive for another. But to count as hyperbolic it has to be larger in size than ε₂ in both, and no such range is 0.05 eV wide. Within that stretch it comes nearest at 4.64 eV, where ε is −1.5 + 3.6i across c and 0.25 + 4.9i along c."]}, "run_times": {"this_property": ["r²SCAN single point with independent-particle optics (10 atoms, 294 k-points, 147-point k-mesh for the optics, 144 bands, k·p interpolation between the k-points): 57 s on 4 vCPUs (AMD EPYC)."]}}